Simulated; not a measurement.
{"material": "AlN with Ca on 4.17% of the cation sites and Ta on 2.08% of the cation sites, stress-free", "wanted": "its permittivity, stiffness and piezoelectric constants", "series": ["AlN with 2 X on cation sites and 1 Ta on cation sites, in a cell of 48 formula units, stress-free: the element X changes", "AlN with 2 Ca on cation sites and 1 X on cation sites, in a cell of 48 formula units, stress-free: the element X changes", "AlN with 2n Ca on cation sites and n Ta on cation sites, in a cell of 48 formula units, stress-free: the number n changes"], "method": "Plane-wave PAW DFT in our DFT code, at 0 K, in a neutral periodic cell of 48 formula units, Al45Ca2TaN48, with a smooth cutoff centred at 570 eV (510 in HSE06). Structures were searched with the learned potential PET-MAD, and relaxed on the forces of r²SCAN+rVV10. The cations are in one fixed quasi-random arrangement. The cell's a and c are relaxed, and it keeps its hexagonal shape. Values in r²SCAN, PBEsol, LDA and HSE06 are each relaxed again in that functional, on its own lattice. Gaps are between the last filled and the first empty level on four k-points that include Γ, after a search for lower electronic states. Optical permittivities and Born charges are by perturbation theory, on k-points that our DFT code refines. The ions' harmonic response, the stiffness and the Berry phases are by finite differences on the k-point (¼, ¼, ¼), and in HSE06 on those four points.", "definitions": "Permittivities are relative and at fixed strain, stiffnesses are at fixed field, and piezoelectric constants are the proper ones. All are those of one domain, with no part from moving walls, hopping defects or a change of phase. Axis 3 is c, from a cation to the anion that it bonds along c, and the tensors are averaged about it. d33f = e33/C33 and e31f = e31 − e33·C13/C33 are a clamped film's, kt² = e33²/(e33² + ε₀·ε33·C33), and the sound speed is the longitudinal one at open circuit. The effective polar frequency is that at which one vibration with all the Born charges' strength would give the ions' part of the permittivity. The shifts are means along axis 3, for a field or a strain along it, and linearity is tested only there. Coordinations are Hoppe's effective ones.", "known_errors": ["Mean errors of r²SCAN+rVV10 against measurements at room temperature, with marks that were set beforehand: undoped wurtzites' stiffness, 5% on 15 values (mark 10%); undoped wurtzites' piezoelectric constants, 17% on 6 values (mark 20%); undoped wurtzites' static permittivity, 8% on 5 values (mark 15%); AlScN's stiffness, 5% on 14 values (mark 10%) and 8% on 6 changes with doping (mark 50%); AlScN's piezoelectric constants e, 10% on 11 values (mark 20%) and 22% on 2 changes with doping (mark 50%); AlScN's piezoelectric constants d, 13% on 7 values (mark 30%); d33 in wurtzite alloys other than AlScN, 57% on 4 values (mark 30%), which misses; their gain in d33, 37% on 6 changes with doping (mark 50%); AlN alloys' coupling, 36% on 7 values (mark 30%) and 65% on 2 changes with doping (mark 50%), which misses; AlN alloys' sound speed, 6% on 5 values (mark 7%) and 20% on 3 changes with doping (mark 50%); AlN alloys' static permittivity, 19% on 8 values (mark 20%); wurtzites' optical permittivity, 12% on 11 values (mark 10%) and 37% on 5 changes with doping (mark 50%), which misses.", "For AlN and its alloys alone, the sizes were off by these amounts: static permittivity −35 to +15% (9 values); constants e −13 to +24% (14 values); constants d −22 to +28% (9 values); coupling −4 to +94% (7 values); stiffness −16 to +14% (19 values); optical permittivity −6 to −3% (3 values).", "Most alloys' measured values are films' or resonators', and laboratories differ by up to about half, so that error may not all be the method's. Strained films, GaN's piezoelectric constants and hosts other than AlN, GaN and ZnO weren't checked against measurements.", "Against denser k-meshes, in three alloys, the semilocal permittivities, stiffnesses and e33 moved by 0.2% at most, and the shears' e by under 2%.", "In 8 polar cells VASP, along our DFT code's patterns of shifts, differed on average by 12.6% in the ions' part of ε33, 1.2% in e33 and 0.3% in C33.", "In 12 nitride alloys, the standard deviation between two or three quasi-random arrangements was 0 to 8% in e33, 1 to 12% in d33f and 0 to 5% in ε33."], "phases": {"wurtzite": {"static_permittivity_33": {"r²SCAN+rVV10": 9.81, "r²SCAN": 9.83, "PBEsol": 10.52, "LDA": 10.26, "HSE06": 9.79}, "static_permittivity_11": {"r²SCAN+rVV10": 8.16, "r²SCAN": 8.18, "PBEsol": 8.69, "LDA": 8.49, "HSE06": 8.11}, "optical_permittivity_33": {"r²SCAN+rVV10": 4.57, "r²SCAN": 4.55, "PBEsol": 4.99, "LDA": 4.9, "HSE06": 4.46}, "optical_permittivity_11": {"r²SCAN+rVV10": 4.36, "r²SCAN": 4.34, "PBEsol": 4.74, "LDA": 4.65, "HSE06": 4.26}, "e33_C_per_m2": {"r²SCAN+rVV10": 1.6, "r²SCAN": 1.55, "PBEsol": 1.68, "LDA": 1.76, "HSE06": 1.62}, "e31_C_per_m2": {"r²SCAN+rVV10": -0.6, "r²SCAN": -0.58, "PBEsol": -0.64, "LDA": -0.67, "HSE06": -0.6}, "e15_C_per_m2": {"r²SCAN+rVV10": -0.33, "r²SCAN": -0.31, "PBEsol": -0.35, "LDA": -0.37, "HSE06": -0.33}, "d33_pm_per_V": {"r²SCAN+rVV10": 6.5, "r²SCAN": 6.2, "PBEsol": 7.7, "LDA": 7.7, "HSE06": 6.7}, "d31_pm_per_V": {"r²SCAN+rVV10": -2.6, "r²SCAN": -2.5, "PBEsol": -3.1, "LDA": -3.1, "HSE06": -2.7}, "d15_pm_per_V": {"r²SCAN+rVV10": -2.9, "r²SCAN": -2.8, "PBEsol": -3.4, "LDA": -3.5, "HSE06": -2.9}, "d33f_pm_per_V": {"r²SCAN+rVV10": 4.73, "r²SCAN": 4.58, "PBEsol": 5.41, "LDA": 5.41, "HSE06": 4.83}, "e31f_C_per_m2": {"r²SCAN+rVV10": -1.14, "r²SCAN": -1.09, "PBEsol": -1.25, "LDA": -1.31, "HSE06": -1.16}, "thickness_coupling_kt2_percent": {"r²SCAN+rVV10": 8.0, "r²SCAN": 7.6, "PBEsol": 8.9, "LDA": 9.5, "HSE06": 8.3}, "C33_GPa": {"r²SCAN+rVV10": 339, "r²SCAN": 339, "PBEsol": 311, "LDA": 325, "HSE06": 336}, "C11_GPa": {"r²SCAN+rVV10": 373, "r²SCAN": 372, "PBEsol": 346, "LDA": 363, "HSE06": 372}, "C12_GPa": {"r²SCAN+rVV10": 138, "r²SCAN": 135, "PBEsol": 134, "LDA": 142, "HSE06": 138}, "C13_GPa": {"r²SCAN+rVV10": 113, "r²SCAN": 111, "PBEsol": 112, "LDA": 119, "HSE06": 115}, "C44_GPa": {"r²SCAN+rVV10": 112, "r²SCAN": 112, "PBEsol": 102, "LDA": 106, "HSE06": 112}, "sound_speed_along_c_km_per_s": {"r²SCAN+rVV10": 10.3, "r²SCAN": 10.29, "PBEsol": 9.95, "LDA": 10.08, "HSE06": 10.26}, "gap_eV": {"r²SCAN+rVV10": 3.08, "r²SCAN": 3.09, "PBEsol": 2.69, "LDA": 2.66, "HSE06": 4.08}, "lattice_constants_A": {"r²SCAN+rVV10": [3.14, 5.006], "r²SCAN": [3.144, 5.013], "PBEsol": [3.149, 5.013], "LDA": [3.124, 4.972], "HSE06": [3.142, 5.001]}, "what_explains_them_in_r²SCAN+rVV10": {"c_over_a": 1.594, "mean_u": 0.3829, "least_and_most_buckling_of_a_column_A": [0.39, 0.65], "volume_per_cation_site_A3": 21.37, "density_g_per_cm3": 3.476, "by_element": {"Al": {"coordination": 4.0, "bond_A": 1.894, "bader_charge_e": 2.5, "born_charge_11_33_e": [2.55, 2.71], "shift_against_N_pm_per_MV_per_cm": 0.22, "shift_against_N_pm_per_percent_of_strain": 0.91}, "Ca": {"coordination": 4.0, "bond_A": 2.221, "bader_charge_e": 1.42, "born_charge_11_33_e": [2.15, 2.21], "shift_against_N_pm_per_MV_per_cm": 0.22, "shift_against_N_pm_per_percent_of_strain": 2.53}, "Ta": {"coordination": 4.0, "bond_A": 1.942, "bader_charge_e": 2.53, "born_charge_11_33_e": [3.7, 4.4], "shift_against_N_pm_per_MV_per_cm": 0.29, "shift_against_N_pm_per_percent_of_strain": 2.19}, "N": {"coordination": 3.9, "bond_A": 1.898, "bader_charge_e": -2.45, "born_charge_11_33_e": [-2.56, -2.72]}}, "largest_shear_stress_that_the_held_shape_leaves_GPa": 0.2, "effective_polar_frequency_11_33_per_cm": [653, 591], "ions'_part_of_the_permittivity_33": {"linear": 5.24, "between fields of ±1 MV/cm": 5.24}, "with_the_ions_clamped": {"e33_C_per_m2": -0.45, "C33_GPa": 448}, "ions'_part_of_e33_C_per_m2": {"linear": 2.05, "between strains of ±0.5%": 2.05}}}}, "changes": {"from": "AlN, stress-free", "the wurtzite phase's static permittivity along c": {"r²SCAN+rVV10": 0.66, "r²SCAN": 0.66, "PBEsol": 0.73, "LDA": 0.73, "HSE06": 0.64, "methods_agree_on_the_sign": "yes"}, "the wurtzite phase's e33, in C/m²": {"r²SCAN+rVV10": 0.09, "r²SCAN": 0.09, "PBEsol": 0.09, "LDA": 0.12, "HSE06": 0.09, "methods_agree_on_the_sign": "yes"}, "the wurtzite phase's d33 with its plane clamped, in pm/V": {"r²SCAN+rVV10": 0.81, "r²SCAN": 0.77, "PBEsol": 0.93, "LDA": 0.98, "HSE06": 0.81, "methods_agree_on_the_sign": "yes"}, "the wurtzite phase's thickness coupling kt², in %": {"r²SCAN+rVV10": 1.2, "r²SCAN": 1.2, "PBEsol": 1.3, "LDA": 1.6, "HSE06": 1.2, "methods_agree_on_the_sign": "yes"}, "the wurtzite phase's C33, in GPa": {"r²SCAN+rVV10": -45, "r²SCAN": -45, "PBEsol": -43, "LDA": -46, "HSE06": -45, "methods_agree_on_the_sign": "yes"}}, "r²SCAN+rVV10_structure_of_the_wurtzite_phase": {"cell_A": [[9.421, 0.0, 0.0], [0.0, 10.878, 0.0], [0.0, 0.0, 10.011]], "fractional_positions": {"Al": "0.9993 0.0022 0.0006; 0.1656 0.2518 0.9983; 0.0015 0.1676 0.2502; 0.1644 0.4158 0.2509; 0.9997 0.9995 0.4999; 0.1666 0.2563 0.4988; 0.0006 0.1679 0.7485; 0.1641 0.4187 0.7490; 0.0002 0.4994 0.9988; 0.1654 0.7488 0.0000; 0.0059 0.6641 0.2531; 0.1628 0.9156 0.2483; 0.9977 0.4987 0.5032; 0.1619 0.7496 0.5011; 0.0006 0.6649 0.7491; 0.1624 0.9160 0.7578; 0.3322 0.0000 0.9958; 0.5015 0.2499 0.0051; 0.3306 0.1710 0.2456; 0.4948 0.4119 0.2522; 0.4994 0.2486 0.4954; 0.3326 0.1612 0.7554; 0.3326 0.4999 0.0050; 0.4972 0.7491 0.9926; 0.3263 0.6663 0.2526; 0.5017 0.9214 0.2480; 0.3272 0.5032 0.4980; 0.4988 0.7502 0.5038; 0.3269 0.6689 0.7481; 0.5007 0.9160 0.7565; 0.6684 0.0007 0.9995; 0.8332 0.2486 0.9979; 0.6684 0.1656 0.2503; 0.8402 0.4108 0.2515; 0.6700 0.9972 0.5003; 0.8334 0.2472 0.5004; 0.6654 0.1601 0.7470; 0.8364 0.4168 0.7497; 0.6679 0.4971 0.9980; 0.8374 0.7525 0.9928; 0.8364 0.9246 0.2531; 0.6736 0.4963 0.5026; 0.8399 0.7542 0.5046; 0.6718 0.6690 0.7500; 0.8362 0.9186 0.7502", "Ca": "0.3348 0.0044 0.5002; 0.4974 0.4130 0.7431", "Ta": "0.6677 0.6689 0.2467", "N": "0.9991 0.0030 0.1893; 0.1628 0.2525 0.1867; 0.0011 0.1670 0.4412; 0.1606 0.4212 0.4386; 0.0006 0.0019 0.6916; 0.1680 0.2505 0.6917; 0.0000 0.1673 0.9391; 0.1670 0.4183 0.9412; 0.9986 0.5008 0.1897; 0.1654 0.7479 0.1891; 0.9961 0.6629 0.4420; 0.1433 0.9044 0.4314; 0.9989 0.4989 0.6925; 0.1618 0.7536 0.6921; 0.9996 0.6656 0.9405; 0.1619 0.9146 0.9486; 0.3324 0.0001 0.1931; 0.5035 0.2478 0.1936; 0.3301 0.1952 0.4261; 0.5031 0.4216 0.4458; 0.3302 0.9936 0.7247; 0.4976 0.2189 0.6781; 0.3337 0.1697 0.9470; 0.5003 0.4176 0.9682; 0.3310 0.5011 0.1970; 0.4942 0.7492 0.1864; 0.3332 0.6706 0.4400; 0.5259 0.9020 0.4298; 0.3073 0.5139 0.6807; 0.5009 0.7486 0.6940; 0.3318 0.6662 0.9407; 0.5035 0.9149 0.9474; 0.6697 0.0001 0.1885; 0.8340 0.2488 0.1892; 0.6689 0.1640 0.4389; 0.8350 0.4129 0.4390; 0.6689 0.9937 0.6918; 0.8316 0.2494 0.6911; 0.6663 0.1662 0.9396; 0.8336 0.4157 0.9419; 0.6703 0.4976 0.1949; 0.8396 0.7540 0.1894; 0.6709 0.6652 0.4398; 0.8349 0.9169 0.4413; 0.6917 0.5132 0.6842; 0.8366 0.7536 0.6932; 0.6686 0.6666 0.9468; 0.8345 0.9176 0.9409"}}, "run_times": ["one phase's search with PET-MAD, and its r²SCAN+rVV10 relaxations in our DFT code, 2 runs (96 atoms): 129 to 132 s each on 8 vCPUs (AMD EPYC).", "r²SCAN+rVV10 relaxations and responses to fields and strains, for 1 phase, in our DFT code (96 atoms): 599 s on 16 vCPUs (AMD EPYC).", "the phases relaxed again in r²SCAN, in our DFT code, with steps from PET-MAD (96 atoms): 38 s on 8 vCPUs (AMD EPYC).", "r²SCAN relaxations and responses to fields and strains, for 1 phase, in our DFT code (96 atoms): 271 s on 16 vCPUs (AMD EPYC).", "the phases relaxed again in PBEsol, in our DFT code, with steps from PET-MAD (96 atoms): 22 s on 8 vCPUs (AMD EPYC).", "PBEsol relaxations and responses to fields and strains, for 1 phase, in our DFT code (96 atoms): 210 s on 16 vCPUs (AMD EPYC).", "the phases relaxed again in LDA, in our DFT code, with steps from PET-MAD (96 atoms): 27 s on 8 vCPUs (AMD EPYC).", "LDA relaxations and responses to fields and strains, for 1 phase, in our DFT code (96 atoms): 159 s on 16 vCPUs (AMD EPYC).", "HSE06 relaxations and responses to fields and strains, for 1 phase, in our DFT code (96 atoms): 105 s on one H200."]}